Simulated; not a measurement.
{"step": "ScI3* → ScI2* + I*", "covered_by": "H*, 12 in the cell, or 10.3 a nm²", "face": "Al₃Sc(111)", "about": "Part of a network of reactions for the thermal atomic layer deposition of Al3Sc on itself. The slab was cut from the crystal at rev-vdW-DF2's lattice (a = 4.094 Å), and is 7.3 Å thick, with its lowest 50% of atoms held and Al and Sc outermost. In rev-vdW-DF2 it had the lowest surface energy of 9 endings of 5 low-index faces that aren't polar, each in its smallest cell, at chemical potentials midway between those of the film's equilibria with its two neighbouring solids. In rev-vdW-DF2's tests of this slab with Cl, CO and an adatom, a finer k-mesh than the energies' moved an energy of adsorption by up to 0.03 eV (2.3%), a wider cell (where the site was the same) by 0.04 eV (2.8%), and more held layers by 0.11 eV (7.6%), where the percentages are of those energies' mean size.", "method": "Plane-wave PAW DFT in our DFT code. rev-vdW-DF2 made the structures and vibrations, from starts that learned potentials proposed, and r²SCAN+rVV10, optB88-vdW and RPBE are single points on those structures. optB88-vdW is close kin to rev-vdW-DF2, so their agreement shows little. RPBE has no dispersion, so it binds large fragments too weakly, to the slab and to each other. A star marks what is adsorbed. Energies are electronic, with no zero-point energy unless they say so. PET-MAD ran with D3 dispersion. The slab is Al48Sc16, with its lowest 32 atoms held, in a cell of 1.16 nm² by 22.5 Å, with a dipole correction. Its k-mesh is 2×2 shifted for structures and 3×3 shifted for energies, which are extrapolated from a Gaussian smearing of 0.2 eV. Each energy had a search for lower electronic states. rev-vdW-DF2's also tested for a magnet, and the other methods have spin only where it found one. In a bond or a structure the slab's atoms are marked (s) and the layer's (l), and z is from the slab's highest atom under the layer alone. Atoms count as bonded within 1.22 times the sum of their covalent radii plus 0.1 Å, and hollows of different stacking aren't told apart. Wavenumbers are with the slab held still, so by the reduced mass the stretch of a bond to one of its atoms is too low, by up to about half where that atom is much the lighter. The layer is held still too, so the stretch of a heavy atom's bond to one of its light atoms can be several times too low. The layer's copies are spectators, and whatever the equation names is added to them. Every structure has that same count, which stay whole on the slab but are arranged anew, and its energy is taken against the layer alone, as its own search arranged it, which needn't be the lowest way. What is added can squeeze the spectators into the rest of a small cell, which can cost more than on a wide face at this coverage. Only a metal atom that is added, bare or in a complex, may bond to spectators, and not if one of its ligands is their like. Any other bond to one counts as another species, and so as another step. Whether such a layer would form, or last at a process's temperature, isn't tested here. Each reactant and product is at its lowest found, in a cell of its own with the whole layer. But ScI3* was sought by landing the free molecule, so a lower form may lie behind a barrier. A path may pass through such a form, and the values still count from the given one.", "the_layer_alone_in_rev-vdW-DF2": {"copies_by_their_bonds": {"H to 2 Al and 1 Sc": 12}}, "search": "The learned potential PET-MAD began 18 scans and 40 guesses with the bonds half made, tried tops in 96 further arrangements of the spectators, and refined the lowest. DFT tried 3 of its lowest paths, and a lower one may exist. Moves between sites, of the spectators too, are taken to be faster than the step.", "known_errors": ["Against 15 barriers of small molecules on Ru, Rh, Ir and NiAl, derived from measurements (three are those of functionals that match molecular beams, one of them RPBE), the mean absolute error was 0.41 eV (46% of the mean size) in rev-vdW-DF2, 0.50 (55%) in r²SCAN+rVV10, 0.35 (39%) in optB88-vdW and 0.16 (18%) in RPBE. On average rev-vdW-DF2 put the 7 from the gas 0.56 eV (77%) too low, the 5 splittings on the surface 0.29 eV (31%) too low and the 3 recombinations 0.28 eV (22%) too high. In rev-vdW-DF2, 29 differences between them of over 0.2 eV (0.87 on average) were 58% off, and 86% had the right sign. So rev-vdW-DF2 missed our pass mark (0.2 eV and 25%, with differences under 50% off and 85% right in sign). RPBE met it. Trends between faces are barely tested. No measured case had a halogen, a precursor or a large ligand, or was on Mo or a silicide.", "In all 26 whole reactions that were checked against tabulated enthalpies (of metal halides, carbonyls and RuO₄), all four methods put the way from the gaseous precursor to the film too far uphill, by a mean 1.6 to 1.9 eV a molecule (47% to 57% of the mean size). Their spread doesn't show this error, and how it's shared among the steps is unknown.", "That check is of clean faces. Among spectators only two values were checked, water's binding among O on Ru and CO's barrier to burning among O on Rh (with 0.44 of a layer, against the measured 0.5), and the mean absolute error was 0.18 eV (20% of the mean size) in rev-vdW-DF2, 0.33 (37%) in r²SCAN+rVV10, 0.18 (21%) in optB88-vdW and 0.27 (30%) in RPBE. These are too few for a pass.", "A lower arrangement may exist. A fragment that is no step's reactant has seldom had such a start.", "Of 161 random states and tops on covered faces, a search twice as long from another seed found one lower by over 0.1 eV for 29 (18%), by 1.12 eV at most, and only a higher one for 25. It found one for 1 of the 2 that had none.", "In 14 random cases with no spin in the narrower cells, VASP's r²SCAN+rVV10 gave the saddles' heights over their two ends within 0.008 eV of this program's on average (1.0% of their mean size), and 0.04 eV at worst."], "outcome": "The top is a saddle that was converged on DFT's forces, with a negative curvature along its mode. DFT relaxations from its two sides gave the structures before and after it. Those could stop at 0.05 eV/Å, so either may be a shelf and no true minimum.", "top_above_the_reactants_eV": {"covered": {"rev-vdW-DF2": 0.81, "r²SCAN+rVV10": 0.89, "optB88-vdW": 0.81, "RPBE": 0.95, "range": "0.14 eV, 16% of their mean size (0.08 eV without RPBE)"}, "clean": {"rev-vdW-DF2": 0.69, "r²SCAN+rVV10": 0.75, "optB88-vdW": 0.71, "RPBE": 0.66}}, "top_above_the_free_molecule_eV": {"covered": {"rev-vdW-DF2": -1.99, "r²SCAN+rVV10": -1.99, "optB88-vdW": -2.16, "RPBE": -0.47, "range": "1.69 eV, 102% of their mean size (0.17 eV without RPBE)", "signs": "agree"}, "clean": {"rev-vdW-DF2": -2.9, "r²SCAN+rVV10": -2.96, "optB88-vdW": -2.94, "RPBE": -1.55}}, "rise_of_the_top_from_the_clean_face_eV": {"rev-vdW-DF2": 0.91, "r²SCAN+rVV10": 0.97, "optB88-vdW": 0.78, "RPBE": 1.08, "range": "0.30 eV, 32% of their mean size (0.19 eV without RPBE)", "signs": "agree"}, "entrance": "PET-MAD pressed the molecule through the layer onto the slab and lifted it off in several ways, and DFT relaxed only the highest point of the lowest one or two, with the height of its centre held and springs that keep its bonds from stretching far, which can raise it. A point whose layer then moved by over 0.8 Å is passed over, so the easiest way in may be lower. It lay 3.5 Å from the slab, and at -0.61 eV against the free molecule in rev-vdW-DF2. So no clear barrier over the gas was seen, but the potential may hide one further in.", "rates": {"about": "By transition-state theory, at kT/h over the highest in free energy of the top and the two sides, with no tunnelling, diffusion or count of equivalent paths. Where two fragments meet, a constant is per site, and is to be multiplied by both coverages. The adsorbate's atoms vibrate harmonically on a rigid slab, with imaginary modes and those under 50 cm⁻¹ raised to that, which understates the entropy of what is loosely bound. They leave out the layer's own vibrations and the entropy of its arrangements. The products apart have no energy here, so no rise to them is counted.", "°C": [200, 300, 400], "forward": {"rev-vdW-DF2_zero_point_change_to_the_top_eV": 0.0, "rev-vdW-DF2_prefactor_over_the_top_at_300_°C_per_s": "1.4e+12", "log10_rate_constant_per_s": {"rev-vdW-DF2": [3.6, 5.1, 6.1], "r²SCAN+rVV10": [2.6, 4.3, 5.5], "optB88-vdW": [3.5, 5.0, 6.1], "RPBE": [2.1, 3.8, 5.1], "range": [1.5, 1.3, 1.0], "range_without_RPBE": [1.0, 0.8, 0.6]}}, "from_the_gas": {"about": "Of an ideal gas that is trapped at every collision, and then either leaves or takes this step, on 15 sites a nm². It assumes a free way to where the path begins, which may be a ready hole in the layer, so the real chance may be orders of magnitude lower.", "collisions_per_site_and_s_at_10_Pa": [3900.0, 3600.0, 3300.0], "log10_chance_per_collision_if_the_way_in_is_free": {"rev-vdW-DF2": [0.0, 0.0, 0.0], "r²SCAN+rVV10": [0.0, 0.0, 0.0], "optB88-vdW": [0.0, 0.0, 0.0], "RPBE": [-1.6, -2.2, -2.7], "range": [1.6, 2.2, 2.7], "range_without_RPBE": [0.0, 0.0, 0.0]}}}, "in_rev-vdW-DF2": {"apart": {"ScI3*": "Sc to 3 Al; I to 1 Sc (×3)"}, "along_the_path": {"before": {"eV_against_the_top_on_the_structures_mesh": -0.23, "parting_Sc1–I2_Å": 2.9, "bonded": "Sc to 3 Al and 1 Sc; I to 1 Sc (×3); Sc to a spectator's H (×3)"}, "top": {"eV_against_the_top_on_the_structures_mesh": 0.0, "parting_Sc1–I2_Å": 4.06, "bonded": "Sc to 3 Al and 2 Sc; I to 1 Al and 1 Sc; I to 1 Sc (×2); Sc to a spectator's H (×3)"}, "after": {"eV_against_the_top_on_the_structures_mesh": -0.01, "parting_Sc1–I2_Å": 4.53, "bonded": "Sc to 3 Al and 2 Sc; I to 2 Al and 1 Sc; I to 1 Sc (×2); Sc to a spectator's H (×3)"}}, "at_the_top": {"bonds_to_the_slab_Å": {"Sc1–Al(s)": [2.79, 2.9, 2.96], "Sc1–Sc(s)": [3.55, 3.57], "I2–Al(s)": [2.9], "I2–Sc(s)": [3.0], "I3–Sc(s)": [2.99], "I4–Sc(s)": [3.09]}, "own_bonds_Å": {"Sc1–I3": 2.91, "Sc1–I4": 2.87}, "bader_charge_e": -0.26, "bader_charges_e": {"Sc1": 1.5, "I2": -0.61, "I3": -0.58, "I4": -0.57}, "work_function_eV": {"the_layer_alone": 4.08, "with_it": 4.76}, "wavenumbers_cm-1": "10 31 39 48 54 68 87 96 98 179 217 240", "to_the_nearest_spectators_Å": ["Sc1–H(l) 1.99", "Sc1–H(l) 2.02", "Sc1–H(l) 2.11"], "structure_Å": "Sc1 0.00 0.00 2.02; I2 -1.64 3.67 2.60; I3 -2.12 -1.48 3.34; I4 2.08 -1.48 3.32; Sc(s) -2.85 -1.43 0.45; Sc(s) 2.76 -1.47 0.30; Al(s) -0.07 -1.78 -0.13; Al(s) -1.53 1.08 -0.27; Al(s) 1.56 1.17 -0.14; Sc(s) 0.01 3.48 0.10; Al(s) -2.85 3.46 -0.03; H(l) 1.78 0.04 1.11; H(l) -1.82 0.27 1.19; H(l) 0.67 1.88 1.32"}}, "doubts": ["Some of these results are doubtful; see the notes after them."], "notes_on_the_results": {"doubts": ["On a rigid slab the saddle has no imaginary mode, so its lowest one is left out of the rates."]}, "run_times": ["a search for a fragment's layers with the learned potential PET-MAD (91 atoms): 872 s on 16 vCPUs (AMD EPYC).", "anneals by molecular dynamics, and relaxations with a learned potential, and not DFT (76 atoms): 127 s on one shared H100.", "relaxations with a learned potential, and not DFT (76 atoms): 1 s on one shared H100.", "rev-vdW-DF2 relaxation of a slab in our DFT code, 5 runs (76 atoms): 28 to 115 s each on 16 vCPUs (AMD EPYC, Intel Xeon).", "rev-vdW-DF2 single point on a slab in our DFT code, with a search for lower electronic states, 3 runs (76 to 80 atoms): 15 to 190 s each on 16 vCPUs (AMD EPYC).", "a search for a fragment's poses with the learned potential PET-MAD (68 atoms): 757 s on 16 vCPUs (AMD EPYC).", "a search for a step's saddles with the learned potential PET-MAD, 2 runs (68 to 80 atoms): 621 to 820 s each on 16 vCPUs (AMD EPYC).", "a search for a fragment's poses among spectators with the learned potential PET-MAD (80 atoms): 607 s on 16 vCPUs (Intel Xeon).", "rev-vdW-DF2 search for a saddle and its ends in our DFT code, with the learned potential PET-MAD choosing the steps (80 atoms): 408 s on 16 vCPUs (AMD EPYC).", "r²SCAN+rVV10 single point on a slab in our DFT code, with a search for lower electronic states, 2 runs (76 to 80 atoms): 84 s each on 16 vCPUs (AMD EPYC).", "optB88-vdW single point on a slab in our DFT code, with a search for lower electronic states, 2 runs (76 to 80 atoms): 36 to 40 s each on 16 vCPUs (AMD EPYC, Intel Xeon).", "RPBE single point on a slab in our DFT code, with a search for lower electronic states, 2 runs (76 to 80 atoms): 24 to 27 s each on 16 vCPUs (AMD EPYC, Intel Xeon).", "rev-vdW-DF2 force constants of an adsorbate by finite differences in our DFT code (80 atoms): 362 s on 16 vCPUs (Intel Xeon)."]}